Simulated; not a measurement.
{"formula": "NiGa2O4", "space_group": "Cm", "property": "effective masses", "method": {"name": "r²SCAN+U without spin–orbit coupling or phonons, as the bare bands' conductivity masses, averaged over each edge's carriers at 300 K", "program": "The DFT code and BoltzTraP2 26.3.1"}, "notes": ["A carrier's mass is the harmonic mean over directions.", "The distance to the next band is the least at one k-point, among the states within 0.1 eV of the edge.", "The moments are held in their order, which a real crystal may have lost at 300 K. Another order, even of nearly the same energy, can halve or double a heavy mass.", "Values are capped at 50 mₑ. A heavier mass is only rough, and the interpolation's noise can make it far too light.", "These masses can depend strongly on the U, and with the same U two codes differed by a quarter in one of our tests. Real carriers in such a crystal may hop as small polarons, which are left out.", "The remaining notes are on the crystal's structure and ground state.", "In our tests on oxides of divalent Mn or Ni, the gap in r²SCAN with a U was mostly too narrow, by up to 1.8 eV.", "r²SCAN+U can choose the wrong magnetic order, or give one to a crystal that really has none."], "caution": "Some of these results are doubtful; see the notes after them.", "structure": {"cell": {"a": 10.109, "b": 5.899, "c": 19.317, "beta": 99.97}, "sites": [["Ni", "2a", 0, 0, 0], ["Ni", "2a", 0.0351, 0, 0.594], ["Ni", "2a", 0.1235, 0, 0.8752], ["Ni", "2a", 0.2469, 0, 0.7504], ["Ni", "2a", 0.5042, 0, 0.4985], ["Ni", "2a", 0.6295, 0, 0.374], ["Ni", "2a", 0.7531, 0, 0.2491], ["Ni", "2a", 0.8766, 0, 0.1246], ["Ga", "2a", 0.2264, 0, 0.1579], ["Ga", "2a", 0.2796, 0, 0.34], ["Ga", "2a", 0.3777, 0, 0.6216], ["Ga", "2a", 0.4732, 0, 0.9081], ["Ga", "2a", 0.5265, 0, 0.0917], ["Ga", "2a", 0.7248, 0, 0.6546], ["Ga", "2a", 0.7737, 0, 0.8436], ["Ga", "2a", 0.98, 0, 0.4077], ["Ga", "4b", 0.0031, 0.2499, 0.2494], ["Ga", "4b", 0.2499, 0.2499, 0.0002], ["Ga", "4b", 0.2561, 0.2492, 0.4979], ["Ga", "4b", 0.4987, 0.2523, 0.7511], ["O", "2a", 0.0543, 0, 0.6977], ["O", "2a", 0.0605, 0, 0.1902], ["O", "2a", 0.1913, 0, 0.0583], ["O", "2a", 0.2054, 0, 0.5564], ["O", "2a", 0.3076, 0, 0.9407], ["O", "2a", 0.3145, 0, 0.438], ["O", "2a", 0.4396, 0, 0.8079], ["O", "2a", 0.4456, 0, 0.3075], ["O", "2a", 0.5556, 0, 0.6885], ["O", "2a", 0.5617, 0, 0.1905], ["O", "2a", 0.692, 0, 0.0587], ["O", "2a", 0.6945, 0, 0.5568], ["O", "2a", 0.8086, 0, 0.9423], ["O", "2a", 0.8144, 0, 0.4405], ["O", "2a", 0.9368, 0, 0.8099], ["O", "2a", 0.9445, 0, 0.3079], ["O", "4b", 0.0716, 0.2435, 0.9405], ["O", "4b", 0.0775, 0.2571, 0.4397], ["O", "4b", 0.1769, 0.2446, 0.81], ["O", "4b", 0.1812, 0.257, 0.3079], ["O", "4b", 0.3203, 0.2348, 0.6875], ["O", "4b", 0.3248, 0.2566, 0.19], ["O", "4b", 0.4286, 0.2321, 0.5604], ["O", "4b", 0.4282, 0.2563, 0.0588]], "relaxed_in": "r²SCAN+U (U = 2.4 eV on Ni)", "starting_structure": "a calculated one from the Alexandria database"}, "values": {"electron_mass_mₑ": 0.29, "electron_masses_by_direction_mₑ": {"at 24° from a": 0.28, "across that direction": 0.3}, "electron_density_of_states_mass_mₑ": 0.29, "effective_density_of_conduction_states_at_300_K_per_cm3": 3.8e+18, "distance_to_the_next_conduction_band_of_its_spin_eV": 0.63, "hole_mass_mₑ": "over 50", "hole_masses_by_direction_mₑ": {"along b": "over 50", "at 14° from a": "over 50", "at 14° from the normal to the ab plane": "over 50"}, "hole_density_of_states_mass_mₑ": 12, "effective_density_of_valence_states_at_300_K_per_cm3": 1.1e+21, "distance_to_the_next_valence_band_of_its_spin_eV": 0.13}, "ground_state": {"method": "r²SCAN+U", "program": "dft", "energy_above_hull_meV_per_atom": 19, "magnetic_order": "antiferromagnetic"}, "notes_on_the_results": {"notes": ["Holes: 94 mₑ along b, 720 at 14° from a and 3200 at 14° from the normal to the ab plane, with a harmonic mean of 240. Their density-of-states mass, with all bands and valleys, is 12.4 mₑ. At the edge's own wavevector, the next band of its spin lies 0.15 eV lower. Among the states within 0.1 eV of the edge, that vertical distance falls to about 0.13 eV.", "HSE06 puts a band edge in another valley, so the masses may differ from these.", "The magnetic cell is twice as large as the crystal's primitive cell. That folds the bands, so the next band can be the same one, brought from another wavevector.", "The remaining notes are on the crystal's structure and ground state.", "The crystal lies 19 meV per atom above another structure of this formula, one from OQMD in space group P4_122."], "on_the_method": {"known_error": "We have no test on magnets or on bands as narrow as its holes', whose masses depend strongly on the functional and the U, and whose real carriers often hop as small polarons."}}, "run_times": {"this_property": ["r²SCAN+U single point with band energies, 11 runs (112 atoms, 48 k-points, spin-polarised): from 2.9 min (bands at 1 k-point) to 34 min (bands at 104 k-points) on 16 vCPUs (Intel Xeon), summing to 3.7 h.", "BoltzTraP2, band interpolation and Boltzmann transport (112 atoms, 18 bands, 191 irreducible k-points): 8 s on 4 vCPUs (Intel Xeon).", "Together these used 59 vCPU-hours."]}}